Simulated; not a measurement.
{"formula": "Co2RhPd", "space_group": "P4/mmm", "property": "Bader charges", "method": {"name": "r²SCAN, with Bader's analysis of the density", "program": "our DFT code", "known_error": "In our tests on over 100 crystals, our DFT code's and VASP's mean charges of an element differed by 0.01 e in the median, and by about 0.3 e at most, in perchlorates, where our DFT code's match a calculation with all the electrons."}, "notes": ["A Bader charge is not an oxidation state: in a salt it's usually smaller, and in an alloy it also counts how the atoms share the space.", "Our own script averages the atoms' charges, and gives any maximum of the density on a bond between two like atoms of a non-metal or metalloid to those atoms.", "Electrons between the atoms, as in an electride, count as an atom's unless the density has a maximum there.", "The remaining notes are on the crystal's structure and ground state.", "r²SCAN puts the magnetic metals Cr, Fe and Co too low in energy beside many of their compounds, so one that has been made can seem unstable, most of all where that element is among its competing phases.", "r²SCAN can give a metal moments that are too large, or that the real one lacks, and can choose the wrong order."], "caution": "The crystal's structure or ground state is in some doubt; see the notes after the results.", "values": {"mean_charges_e": {"Co": 0.4, "Rh": -0.4, "Pd": -0.4}, "mean_basin_volumes_Å3": {"Co": 10.7, "Rh": 15.1, "Pd": 15.5}}, "structure": {"cell": {"a": 2.685, "c": 7.217}, "sites": [["Co", "2g", 0, 0, 0.2437], ["Rh", "1c", 0.5, 0.5, 0], ["Pd", "1d", 0.5, 0.5, 0.5]], "relaxed_in": "r²SCAN", "starting_structure": "a calculated one from the Alexandria database"}, "ground_state": {"method": "r²SCAN", "program": "our DFT code", "energy_above_hull_meV_per_atom": 49, "magnetic_order": "ferromagnetic"}, "notes_on_the_results": {"notes": ["The remaining notes are on the crystal's structure and ground state.", "The ground state leaves out spin–orbit coupling, which is strong on Rh, and can change or remove the moments, and with them the order and any gap."]}, "run_times": {"this_property": ["Our DFT code, r²SCAN single point with Bader charges (4 atoms, 3,888 k-points, spin-polarised): 55 s on 4 vCPUs (AMD EPYC)."]}}